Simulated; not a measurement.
{"formula": "Au7Sn5", "space_group": "P-1", "property": "electric field gradients and quadrupole couplings", "method": {"name": "r²SCAN", "program": "dft", "known_error": "These runs use's own PAW data, which differ from the ground state's."}, "notes": ["The gradients are for atoms at rest. Vzz is the tensor's principal value of largest size. A coupling is the size of eQVzz/h, for the isotope's tabulated quadrupole moment Q (Stone, IAEA, INDC(NDS)-0833, 2021). A site's number counts its element's sites in the structure's order.", "Spin–orbit coupling is left out, which can move the gradients at and beside Au and Sn. In our tests it moved some heavy elements' by next to nothing, and Bi's in Bi₂Se₃ by over half."], "caution": "Some of these results are doubtful; see the notes after them.", "values": {"sites": {"Au1": {"Vzz_1e21_V_per_m2": -14.9, "asymmetry": 0.6, "Vzz_axis": "at 41° to its shortest bond (to Sn)", "isotope": "197Au", "quadrupole_coupling_size_MHz": 197, "highest_NQR_line_MHz": 104}, "Au2": {"Vzz_1e21_V_per_m2": -13.7, "asymmetry": 0.56, "Vzz_axis": "at 19° to its shortest bond (to Sn)", "isotope": "197Au", "quadrupole_coupling_size_MHz": 182, "highest_NQR_line_MHz": 95.5}, "Au3": {"Vzz_1e21_V_per_m2": 14.8, "asymmetry": 0.21, "Vzz_axis": "along its bonds to Au and Sn", "isotope": "197Au", "quadrupole_coupling_size_MHz": 196, "highest_NQR_line_MHz": 98.7}, "Au4": {"Vzz_1e21_V_per_m2": 10.5, "asymmetry": 0.68, "Vzz_axis": "towards a neighbouring Sn", "isotope": "197Au", "quadrupole_coupling_size_MHz": 139, "highest_NQR_line_MHz": 74.5}, "Sn1": {"Vzz_1e21_V_per_m2": -8.87, "asymmetry": 0.55}, "Sn2": {"Vzz_1e21_V_per_m2": -6.7, "asymmetry": 0.86}, "Sn3": {"Vzz_1e21_V_per_m2": -8.15, "asymmetry": 0.17}}}, "structure": {"cell": {"a": 3.957, "b": 6.581, "c": 11.166, "alpha": 73.92, "beta": 82.69, "gamma": 72.4}, "sites": [["Au", "1a", 0, 0, 0], ["Au", "2i", 0.1353, 0.574, 0.7271], ["Au", "2i", 0.1652, 0.1663, 0.5064], ["Au", "2i", 0.1881, 0.7769, 0.2549], ["Sn", "1h", 0.5, 0.5, 0.5], ["Sn", "2i", 0.3599, 0.3285, 0.9587], ["Sn", "2i", 0.4768, 0.8988, 0.7321]], "relaxed_in": "r²SCAN", "starting_structure": "a calculated one from the Alexandria database"}, "ground_state": {"method": "r²SCAN", "program": "dft", "energy_above_hull_meV_per_atom": 72, "magnetic_order": "none"}, "notes_on_the_results": {"notes": ["At Au1, a coarser mesh of k-points changes the gradient by 6%.", "By Löwdin's projections in the DFT code, Au1's d orbitals hold 9.66 electrons, and dxy + dx²−y² − (dxz + dyz)/2 − dz² is +0.03, with z along the axis of Vzz; Au2's d orbitals hold 9.67 electrons, and dxy + dx²−y² − (dxz + dyz)/2 − dz² is +0.03, with z along the axis of Vzz; Au3's d orbitals hold 9.67 electrons, and dxy + dx²−y² − (dxz + dyz)/2 − dz² is −0.02, with z along the axis of Vzz. These counts move charge from anions to cations, so they compare only between sites with like neighbours, and to about 0.03 electron. A positive imbalance makes Vzz more positive, but uneven p orbitals, which aren't counted, often outweigh it.", "The gradient at Au1, Au2, Au3 and Au4 is less sure than the known error says. Those of linear gold(I) were 11 to 38% too small, and those of square-planar gold(III) up to 1.9 mm/s off, most of all where the measured one is near zero.", "At Sn1, Sn2 and Sn3, a coarser mesh of k-points may change the gradient by up to a quarter, or by 0.04 × 10²¹ V/m² where it is small.", "Where the asymmetry is near 1, Vzz's sign and axis say little."]}, "run_times": {"this_property": ["r²SCAN single point with electric field gradients (12 atoms, 800 k-points): 1.8 min on 16 vCPUs (Intel Xeon).", "r²SCAN single point with electric field gradients on a coarser k-mesh as a check (12 atoms, 416 k-points): 87 s on 16 vCPUs (Intel Xeon).", "r²SCAN single point (12 atoms, 384 k-points): 24 s on 16 vCPUs (AMD EPYC).", "Together these used 58 vCPU-minutes."]}}